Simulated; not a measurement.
{"formula": "NiH2I2", "space_group": "C2/m", "property": "magnetic ground state among collinear orders", "method": {"name": "r²SCAN+U+rVV10 (U = 2.4 eV on Ni)", "program": "dft", "known_error": "On oxides and halides with a U in our tests, it told rightly whether a magnet has a net moment or is an antiferromagnet in 158 of 184, missed measured ordered moments by 0.3 μB on average, and gave an order to 10 of 11 that really have none. Its competing phases and elements may have used any of our builds. Put on one zero, their energies agreed within 0.13 meV per atom in nine of ten, but about one magnetic run in fifty ended in another state."}, "notes": ["The moments are spins alone, and a site's is that within a sphere whose radius is about 0.4 of its atom's shortest bond.", "The values with spin–orbit coupling rest on a further run, with no atom moved and the spins started along c. All the others leave it out.", "In our tests on five chlorides and bromides, the gap in r²SCAN with a U was up to 1.5 eV too narrow.", "With spin–orbit coupling a gap in r²SCAN+U+rVV10 is usually too narrow, so it needn't be nearer the real one than the gap without."], "caution": "Some of these results are doubtful; see the notes after them.", "structure": {"cell": {"a": 6.827, "b": 3.941, "c": 8.963, "beta": 90.55}, "sites": [["Ni", "2a", 0, 0, 0], ["H", "4i", 0.0441, 0, 0.5248], ["I", "4i", 0.3314, 0, 0.8267]], "relaxed_in": "r²SCAN+U+rVV10 (U = 2.4 eV on Ni)", "starting_structure": "a calculated one from the Alexandria database"}, "values": {"magnetic_order": "antiferromagnetic", "kind_of_order_is_decided_in_this_method": true, "net_moment_μB_per_formula_unit": 0.0, "site_moments_μB": {"Ni": [1.52, -1.52], "I": [0.15, -0.15, 0.05, -0.05]}, "with_spin_orbit": {"sizes_of_spin_moments_μB": {"Ni": 1.52}}, "without_it_on_the_same_k_points": {"sizes_of_spin_moments_μB": {"Ni": 1.52}}, "list_of_orders": [{"order": "the ground state's order (spins opposed in 1/3 of the Ni–Ni pairs at 3.95 Å, 2/3 at 6.84 Å and none at 8.95 Å)", "energy_meV_per_magnetic_atom": -0.4}, {"order": "spins opposed in none of the Ni–Ni pairs at 3.95 Å, none at 6.84 Å and all at 8.95 Å", "energy_meV_per_magnetic_atom": -0.1}, {"order": "spins opposed in none of the Ni–Ni pairs at 3.95 Å, none at 6.84 Å and half at 8.95 Å", "energy_meV_per_magnetic_atom": 0.0}, {"order": "parallel spins", "energy_meV_per_magnetic_atom": 0}]}, "ground_state": {"method": "r²SCAN+U+rVV10", "program": "dft", "energy_above_hull_meV_per_atom": 16}, "notes_on_the_results": {"notes": ["By their coarse meshes of k-points, the list's energies can be several meV off.", "Spins are opposed in 1/3 of the Ni–Ni pairs at 3.94 Å. The spins form (110) layers 3.4 Å apart, two up and two down.", "This is the lowest state found from 14 collinear starts. The list's distances and energies, per Ni, are from rougher runs with fewer k-points, on the structure relaxed from parallel spins. With the two compared states relaxed and with the full k-points, this state lies 0.5 meV per Ni below parallel spins. The list leaves out further states, from +8.7 up.", "By our own fit to the orders' energies, the couplings compete. So a non-collinear order, which this search leaves out, is likely to be lower."]}}